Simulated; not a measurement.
{"formula": "Nb32N3", "space_group": "P2/m", "property": "relaxed structure and formation energy", "method": {"name": "r²SCAN", "program": "dft", "known_error": "On alloys and other crystals with few anions or none in our tests, it missed measured formation enthalpies by 0.05 eV per atom and volumes by 1.5% on average. Its competing phases and elements may have used any of our builds. Put on one zero, their energies agreed within 0.13 meV per atom in nine of ten, but about one magnetic run in fifty ended in another state."}, "notes": ["A learned potential took the relaxation's first steps, and DFT finished it. No distortion of lower symmetry was looked for, except any that an order of spins or orbitals brings, so the crystal may be unstable against one.", "The hull is built from a list of measured and predicted phases of these elements, in the same method. Most of those were relaxed by a learned potential and then loosely by DFT, which in a few left the potential's cell as it was.", "In our tests the cohesive energies of 22 transition metals missed by 0.4 eV per atom on average, and a compound carries its elements' errors in proportion.", "The states at the Fermi level are averaged over about 0.1 eV.", "A label such as Nb1 counts that element's sites, in the structure's order.", "The formation energy is relative to bcc Nb and N₂ molecules.", "Our list of phases has no other structure of this formula, so none was compared."], "values": {"formation_energy_eV_per_atom": -0.245, "energy_above_hull_meV_per_atom": 25, "cohesive_energy_eV_per_atom": 6.54, "band_gap_eV": 0.0, "states_at_fermi_level_per_eV_per_atom": 0.91, "unenhanced_sommerfeld_coefficient_mJ_per_K2_per_mol_of_atoms": 2.16, "density_g_per_cm3": 8.4, "volume_Å3_per_atom": 17.02, "magnetic_order": "none", "dimensions_of_bonding": 3, "is_polar": false, "nearest_neighbours_Å": {"Nb–N": 2.07, "Nb–Nb": 2.74}, "neighbours": {"Nb1, Nb5, Nb6, Nb11, Nb12, Nb15 and Nb16": "14 Nb at 2.74 to 3.53 Å", "Nb2 and Nb3": "14 Nb (8 at 2.80 to 2.91 and 6 at 3.25 to 3.50 Å)", "Nb4, Nb13 and Nb14": "1 N at 2.07 to 2.08 Å and 13 Nb at 2.74 to 3.36 Å", "Nb7, Nb8 and Nb9": "2 N at 2.23 to 2.24 Å (94 to 95° apart) and 14 Nb at 2.96 to 3.53 Å", "Nb10": "14 Nb at 2.86 to 3.30 Å", "N1 and N2": "6 Nb at 2.07 to 2.24 Å [NNb₆ octahedron, angles 85 to 95°]"}, "lowest_mixture_of_other_formulas": [{"formula": "Nb", "share_of_atoms": 0.743}, {"formula": "Nb2N", "space_group": "P-31m", "share_of_atoms": 0.257, "formation_energy_eV_per_atom": -1.052, "structure_is_from": "the Materials Project"}], "energy_above_that_mixture_meV_per_atom": 25}, "structure": {"cell": {"a": 9.534, "b": 3.272, "c": 19.104, "beta": 90.78}, "sites": [["Nb", "2m", 0.1096, 0, 0.8117], ["Nb", "2m", 0.1196, 0, 0.3161], ["Nb", "2m", 0.1276, 0, 0.5645], ["Nb", "2m", 0.1563, 0, 0.0774], ["Nb", "2m", 0.372, 0, 0.9411], ["Nb", "2m", 0.3721, 0, 0.4442], ["Nb", "2m", 0.3788, 0, 0.6909], ["Nb", "2m", 0.3932, 0, 0.1955], ["Nb", "2n", 0.1097, 0.5, 0.9437], ["Nb", "2n", 0.1187, 0.5, 0.4418], ["Nb", "2n", 0.1196, 0.5, 0.6853], ["Nb", "2n", 0.1304, 0.5, 0.1937], ["Nb", "2n", 0.3393, 0.5, 0.8246], ["Nb", "2n", 0.3566, 0.5, 0.3278], ["Nb", "2n", 0.3724, 0.5, 0.5613], ["Nb", "2n", 0.3859, 0.5, 0.0639], ["N", "1a", 0, 0, 0], ["N", "2n", 0.4921, 0.5, 0.7487]], "relaxed_in": "r²SCAN", "before_relaxation": {"source": "a guess, made by putting other elements into another crystal's structure, and relaxing or resizing it with learned potentials", "space_group": "P2/m", "cell": {"a": 9.59, "b": 3.262, "c": 19.127, "beta": 90.75}, "sites": [["Nb", "2m", 0.1095, 0, 0.8122], ["Nb", "2m", 0.1182, 0, 0.3166], ["Nb", "2m", 0.1299, 0, 0.5645], ["Nb", "2m", 0.1554, 0, 0.0779], ["Nb", "2m", 0.37, 0, 0.9426], ["Nb", "2m", 0.3732, 0, 0.4436], ["Nb", "2m", 0.3791, 0, 0.6911], ["Nb", "2m", 0.3935, 0, 0.1952], ["Nb", "2n", 0.11, 0.5, 0.9438], ["Nb", "2n", 0.1195, 0.5, 0.4417], ["Nb", "2n", 0.1232, 0.5, 0.6869], ["Nb", "2n", 0.1315, 0.5, 0.1945], ["Nb", "2n", 0.3399, 0.5, 0.8256], ["Nb", "2n", 0.3548, 0.5, 0.3273], ["Nb", "2n", 0.3751, 0.5, 0.5625], ["Nb", "2n", 0.3873, 0.5, 0.0647], ["N", "1a", 0, 0, 0], ["N", "2n", 0.4922, 0.5, 0.7489]]}}, "notes_on_the_results": {"notes": ["The relaxed crystal is itself among the listed phases, one built by analogy with a form of V₃₂N₃.", "No lower state came from starting with parallel or opposed spins."]}, "run_times": {"relaxation_and_ground_state": ["The learned potential PET-MAD, first guess at the structure, which DFT may not use (35 atoms): 11 s on 4 vCPUs (Intel Xeon).", "r²SCAN single point, 26 runs: from 7 s (35 atoms, 54 k-points, light settings) to 6.3 min (70 atoms, 30 k-points, spin-polarised, light settings) on 16 vCPUs, summing to 26 min.", "r²SCAN relaxation, 2 runs (35 atoms): 37 s (144 k-points, 4 steps) and 50 s (64 k-points, 6 steps) on 16 vCPUs.", "r²SCAN single point with band energies (35 atoms, 72 k-points, bands at 129 k-points): 36 s on 16 vCPUs (AMD EPYC).", "Together these used 7.4 vCPU-hours."]}}